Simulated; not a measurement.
{"formula": "PbPtO2", "space_group": "Imma", "property": "refractive index and optical absorption", "method": {"name": "r²SCAN with spin–orbit coupling, by independent particles, with the shift that would give HSE06's gap without the coupling, and without excitons, local fields or phonons", "program": "dft", "known_error": "In our tests it missed 15 measured gaps of compounds of Tl, Pb or Bi by 0.4 eV on average, mostly too low, and eight refractive indices were 4% too high."}, "notes": ["Each transition is smeared by 0.1 eV, which limits how well an onset is placed.", "The onsets share the error of HSE06's gap. We have no test on such crystals, and in our tests on nine compounds of Pd, Pt or Ir without moments, none an oxide, fluoride or chloride, HSE06 missed the measured gap by 0.3 eV on average, either way.", "The remaining notes are on the crystal's structure and ground state.", "The ground state's two gaps alone don't show whether spin–orbit coupling has inverted the bands.", "With spin–orbit coupling a gap in r²SCAN is usually too narrow, unless the bands are inverted, so it needn't be nearer the real one than the gap without."], "caution": "Some of these results are doubtful; see the notes after them.", "structure": {"cell": {"a": 5.424, "b": 9.566, "c": 4.753}, "sites": [["Pb", "4e", 0, 0.25, 0.4733], ["Pt", "4a", 0, 0, 0], ["O", "8g", 0.25, 0.5995, 0.25]], "relaxed_in": "r²SCAN", "starting_structure": "a calculated one from the Alexandria database"}, "values": {"refractive_index_at_long_wavelengths": 3.08, "electronic_permittivity": 9.47, "refractive_index_at_589_nm": 3.41, "refractive_index_at_589_nm_by_polarisation": {"along a": 3.04, "along b": 3.53, "along c": 3.64}, "birefringence_at_long_wavelengths": 0.09, "birefringence_at_589_nm": 0.598, "abbe_number": null, "onset_of_direct_absorption_at_1_per_μm_eV": 0.81, "onset_above_band_gap_eV": 0.05, "onset_of_direct_absorption_at_10_per_μm_eV": 2.46, "direct_absorption_at_589_nm_per_μm": 5.4, "efficiency_of_an_ideal_solar_cell_0.5_μm_thick_by_direct_absorption_percent": 21.9}, "ground_state": {"method": "r²SCAN", "program": "dft", "energy_above_hull_meV_per_atom": 10, "magnetic_order": "none"}, "notes_on_the_results": {"notes": ["Every transition is moved up by 0.49 eV, which without the coupling would make the least direct gap 0.88 eV, as in HSE06. The coupling narrows r²SCAN's least direct gap by 0.12 eV, to 0.27 eV, which the shift makes 0.76 eV. It narrows r²SCAN's band gap by 0.12 eV, and the same change turns the 0.88 eV in HSE06 into 0.76 eV.", "Some polarisation reaches 1 per μm at 0.76 eV, and at 1.53 eV all of them do, a spread of 0.77 eV. By axis, it is first reached at 0.76 eV along a, 1.53 eV along b and 1.09 eV along c.", "Up to 8 eV, the mean ε₂, smoothed by 0.1 eV, has peaks of 1.0 at 1.0 eV and 12 at 3.8 eV.", "Light of 589 nm lies above the direct gap, so the index there is the real part of a complex one, which we haven't tested and which can change fast with the wavelength. The mean index rises by 0.2790 from 656 to 486 nm, for an Abbe number of 8.7, which doesn't count, since the crystal absorbs at or near those wavelengths.", "Sunlight (AM1.5G) offers 57.3 mA/cm² above the band gap of 0.76 eV, of which a film 500 nm thick on a mirror, with no reflection at its front, absorbs 50.3. With only the radiative loss of a perfect absorber with that gap, a film's efficiency would be 21.9%. That is as uncertain as the absorption near the edge.", "Without the coupling, by the same functional and shift, absorption would reach 1 per μm at 0.96 eV, which is 0.08 eV above its band gap of 0.88 eV; the spread between polarisations would be 1.18 eV; at 589 nm the absorption would be 3.4 per μm and the index 3.26; a film's efficiency would be 23.1%.", "The shift exceeds the unshifted direct gap with the coupling, so the strength of the absorption near the edge is uncertain.", "The remaining notes are on the crystal's structure and ground state.", "In r²SCAN, a gap as narrow as this crystal's is often half the real one, or less."]}, "run_times": {"this_property": ["r²SCAN single point (8 atoms, 75 k-points): 4 s on 4 vCPUs (Intel Xeon).", "HSE06 single point with band energies (8 atoms, 135 k-points, bands at 3 k-points): 24 s on 16 vCPUs (Intel Xeon).", "HSE06 single point (8 atoms, 135 k-points): 25 s on 16 vCPUs (Intel Xeon).", "r²SCAN+SOC single point with band energies (8 atoms, 128 k-points, with a search for the band edges over many further k-points): 13 s on 16 vCPUs (Intel Xeon).", "r²SCAN+SOC ground state and band symmetries (8 atoms, 6×6×6 k-mesh): 24 s on 16 vCPUs (Intel Xeon).", "r²SCAN+SOC single point with independent-particle optics (8 atoms, 384 k-points, 10,368-point k-mesh for the optics, 162 bands): 6.4 min on 16 vCPUs (AMD EPYC).", "r²SCAN single point with independent-particle optics (8 atoms, 384 k-points, 10,368-point k-mesh for the optics, 81 bands): 66 s on 16 vCPUs (Intel Xeon).", "r²SCAN single point with independent-particle optics (8 atoms, 256 k-points, 81 bands, k·p interpolation between the k-points): 57 s on 4 vCPUs (Intel Xeon).", "Together these used 2.5 vCPU-hours."]}}